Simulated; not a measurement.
{"material": "amorphous La₅₀Te₅₀ oxide", "family": "optical oxide films and glasses", "design": {"base": "Te", "second": "La", "second_percent": 50, "third": null, "third_percent": 0, "fourth": null, "fourth_percent": 0}, "nominal_atomic_percent": {"La": 18.18, "O": 63.64, "Te": 18.18}, "method": "One cell of this glass, which learned potentials quenched from the melt and DFT then relaxed. One cell's values scatter about the glass's. Springs kept the hot anions from pairing. So fast a quench leaves more disorder than a real glass has, and the composition may really crystallise or unmix. VASP then calculated the cells in r²SCAN+rVV10 at one k-point, without spin. A cell counts as relaxed if no force is over 0.15 eV/Å. A learned potential proposes how the ions follow a strain or a field, and directions in which it slides are pinned. That can leave one cell's modulus a fifth too high. The moduli are Voigt's averages, an upper bound. Neighbours are counted within 1.32 times the cation's usual distance to its three nearest anions, and their means are over the cations. The mean bond length averages each kind of bond's median. The formation energy is from the elements' crystals and molecules, whose runs had their own cutoff and k-meshes, with no correction. The electrons' responses are plain r²SCAN's. The spectrum is of independent electrons on a finer mesh, with the empty bands raised by HSE06's shift. Tauc's line is fitted where α is 30,000 to 200,000 per cm, and no gap is given where it ends well below the cells' lowest transitions. The index is at 633 nm, from ε∞ in a finite field, with that spectrum's dispersion.", "check_against_measurements": {"summary": "Against measurements on dense films and bulk glasses of oxides and oxynitrides, this method's mean error, and its root-mean-square error in a change, were: density 1% low and 5% (45 cases); Young's modulus 18% low and 21% (29 cases); index 1% high and 3% (34 cases); dielectric constant κ 3% low and 37% (76 cases); Tauc gap 13% low and 23% (31 cases, and 1 with no value). Over amorphous materials of all sorts, they were 1% high and 2% for 50 bond lengths, and 1% high and 13% for 53 coordination numbers. No formation energy or thermal conductivity was compared.", "properties": {"density": {"bar": "met", "least_change_taken_as_resolved": "12%"}, "Young's modulus": {"bar": "missed, with an error in a change of 21% (23% among films), against a bar of 11% and 64% for predicting no change", "least_change_taken_as_resolved": "26%"}, "refractive index": {"bar": "missed, with an error in a change of 4.1% among films, against a bar of 3.5% and 19% for predicting no change", "least_change_taken_as_resolved": "7%"}, "dielectric constant κ": {"bar": "missed, with an error in a change of 37% (45% among films), against a bar of 15% and 90% for predicting no change", "least_change_taken_as_resolved": "57%"}, "Tauc gap": {"bar": "missed, with an error in a change of 23%, against a bar of 9% and 39% for predicting no change", "least_change_taken_as_resolved": "26%"}, "mean bond length": {"bar": "missed, with an error in a change of 2.7% among films, against a bar of 2% and 22% for predicting no change", "least_change_taken_as_resolved": "4%"}, "mean coordination number": {"bar": "missed, with an error in a change of 13% (15% among films), against a bar of 10% and 69% for predicting no change", "least_change_taken_as_resolved": "17%"}}}, "known_limit": "In the comparison with measurements, five of nine films with much La or Zr had a calculated κ of 1.6 to 1.8 times the measured one, though two of LaLuO₃ had a third too little. So a rise in κ that comes from adding either may not be real.", "atoms_in_the_cell": {"La": 18, "O": 63, "Te": 18}, "density_g_per_cm3": 5.667, "mean_coordination": 5.583, "mean_bond_length_angstrom": 2.343, "formation_energy_ev_per_atom": -2.402, "failures": ["It gave no elastic constants. They came out unstable, which this method's noise can cause."], "structure_from_the_learned_potential": {"cubic_cell_side_angstrom": 11.92, "positions_angstrom": {"La": [[11.479, 7.221, 10.862], [7.655, 2.332, 7.479], [8.352, 5.033, 4.278], [9.885, 11.503, 4.291], [11.339, 3.321, 9.755], [10.104, 8.406, 1.977], [1.529, 10.097, 2.166], [9.238, 9.645, 7.902], [5.233, 11.261, 4.019], [2.856, 1.859, 8.385], [9.725, 6.022, 7.855], [11.08, 4.137, 1.995], [8.48, 4.453, 11.66], [1.772, 6.609, 1.801], [11.842, 7.707, 4.869], [4.938, 0.996, 0.324], [2.176, 3.666, 11.593], [3.683, 7.709, 4.873]], "O": [[2.502, 3.692, 6.653], [1.65, 4.25, 3.053], [7.305, 1.481, 0.999], [10.208, 3.253, 4.195], [4.644, 5.435, 6.441], [5.13, 10.95, 1.563], [1.693, 9.369, 5.877], [8.983, 7.329, 3.954], [11.44, 9.503, 9.586], [1.774, 6.451, 6.004], [8.723, 4.647, 2.102], [5.166, 8.896, 3.212], [0.137, 11.345, 0.494], [2.595, 11.896, 6.936], [3.927, 6.17, 3.092], [6.587, 3.471, 5.298], [1.162, 7.296, 9.162], [4.33, 2.758, 10.417], [11.236, 8.054, 7.302], [11.478, 6.453, 2.784], [11.442, 9.821, 3.409], [9.461, 10.251, 0.424], [0.822, 2.285, 1.503], [2.822, 11.18, 4.065], [6.711, 0.48, 8.708], [7.1, 3.316, 9.68], [0.096, 4.896, 7.65], [6.018, 4.206, 11.914], [3.512, 2.704, 1.467], [9.267, 7.922, 9.601], [7.327, 10.449, 6.722], [9.595, 1.926, 9.006], [1.891, 8.112, 3.54], [5.46, 0.415, 6.182], [10.35, 3.221, 11.901], [7.207, 6.234, 10.147], [2.676, 11.915, 0.726], [3.597, 0.171, 10.146], [3.338, 8.706, 1.059], [11.706, 10.878, 7.023], [9.696, 3.648, 6.883], [10.588, 5.602, 5.457], [5.048, 2.913, 7.545], [7.208, 9.709, 9.505], [10.15, 5.243, 9.92], [10.149, 0.561, 2.203], [9.185, 6.958, 0.168], [7.664, 0.518, 3.899], [9.544, 9.441, 5.533], [9.555, 0.589, 6.645], [3.609, 5.407, 0.504], [5.957, 6.849, 1.248], [1.221, 1.414, 10.456], [0.587, 5.281, 0.086], [7.465, 5.103, 7.322], [4.873, 9.6, 5.908], [8.405, 9.841, 3.186], [0.168, 1.799, 7.699], [5.368, 1.536, 2.915], [1.865, 3.82, 9.332], [8.127, 7.649, 6.946], [0.343, 8.338, 0.824], [6.503, 6.608, 5.088]], "Te": [[1.979, 5.312, 7.598], [4.715, 3.625, 5.824], [5.028, 5.305, 1.771], [2.171, 2.47, 2.782], [6.419, 6.617, 6.976], [10.76, 0.527, 8.125], [7.53, 11.485, 10.202], [11.209, 3.801, 5.761], [1.488, 11.222, 5.59], [5.173, 9.0, 1.321], [0.74, 8.969, 8.252], [7.205, 1.987, 2.815], [5.567, 10.812, 7.288], [7.888, 7.803, 10.9], [10.27, 0.041, 0.408], [1.897, 11.622, 10.951], [7.953, 8.748, 4.704], [5.506, 4.224, 10.077]]}}, "structure_relaxed_by_dft": {"cubic_cell_side_angstrom": 11.937, "positions_angstrom": {"La": [[11.319, 7.045, 11.051], [7.371, 2.337, 6.586], [8.171, 5.299, 4.09], [9.746, 11.613, 4.052], [11.295, 3.147, 9.663], [9.948, 8.652, 2.027], [1.377, 10.105, 2.201], [9.165, 9.66, 8.268], [5.514, 11.241, 3.902], [2.816, 1.845, 8.277], [9.578, 5.917, 7.997], [11.286, 3.991, 2.117], [8.582, 4.02, 11.783], [1.787, 6.62, 1.847], [11.787, 7.578, 4.895], [4.981, 1.013, 0.138], [2.192, 3.796, 11.46], [3.631, 7.723, 4.916]], "O": [[2.405, 3.709, 6.571], [2.055, 4.25, 2.89], [7.542, 1.542, 1.057], [9.096, 3.249, 4.898], [4.5, 5.463, 6.332], [5.326, 10.817, 1.256], [1.834, 9.352, 5.976], [8.993, 7.664, 4.113], [11.337, 9.23, 9.782], [1.695, 6.445, 5.974], [8.981, 4.493, 2.094], [4.919, 9.041, 3.219], [0.155, 11.595, 0.664], [2.999, 11.861, 6.768], [4.209, 6.452, 2.714], [6.186, 3.687, 4.803], [0.941, 7.052, 9.238], [4.165, 2.733, 10.131], [11.083, 7.981, 7.369], [11.574, 6.261, 3.009], [11.34, 9.773, 3.562], [9.609, 10.944, 1.575], [1.091, 2.379, 1.331], [2.912, 11.128, 4.019], [8.171, 0.555, 8.023], [6.765, 2.811, 8.966], [11.91, 4.812, 7.494], [6.162, 3.528, 11.565], [3.732, 2.779, 1.166], [8.948, 7.754, 9.675], [6.8, 9.812, 8.08], [9.115, 2.051, 10.251], [1.841, 8.124, 3.566], [6.088, 11.891, 6.158], [10.735, 3.194, 0.072], [7.415, 5.658, 10.182], [2.767, 0.059, 0.794], [3.597, 0.111, 10.187], [3.114, 8.87, 1.015], [11.456, 10.789, 7.367], [9.793, 3.354, 7.502], [10.19, 5.48, 5.595], [4.842, 2.667, 6.905], [9.01, 11.138, 10.193], [10.207, 5.104, 10.064], [10.606, 1.35, 2.49], [9.023, 7.074, 0.292], [7.608, 0.937, 4.027], [9.203, 9.917, 5.832], [10.289, 1.006, 5.978], [3.791, 5.501, 0.205], [6.479, 6.346, 0.908], [1.273, 1.447, 10.475], [0.635, 5.374, 0.225], [7.425, 4.976, 6.982], [4.864, 9.478, 6.061], [7.867, 10.075, 3.474], [0.547, 1.588, 7.552], [5.341, 1.362, 2.696], [1.656, 3.808, 9.244], [8.095, 7.536, 6.911], [0.089, 8.349, 1.007], [6.318, 6.77, 5.034]], "Te": [[1.831, 5.276, 7.558], [4.331, 3.772, 5.469], [5.092, 5.247, 1.545], [2.488, 2.453, 2.553], [6.377, 6.538, 6.902], [10.904, 0.602, 7.695], [7.912, 0.68, 9.882], [10.725, 3.647, 5.863], [1.77, 11.161, 5.551], [4.954, 8.966, 1.339], [0.569, 8.73, 8.411], [7.047, 2.213, 2.748], [5.305, 10.712, 7.418], [7.616, 7.338, 10.989], [10.416, 0.528, 0.779], [1.914, 11.702, 11.065], [7.834, 8.9, 5.018], [5.583, 3.97, 9.825]]}}, "run_times": ["melt and quench on the learned potential PET-MAD-S 1.6 (with VASP's single points, to correct its pressure), 6 runs (99 atoms): 5,788 to 17,051 s each on 4 vCPUs (AMD EPYC, Intel Xeon).", "r²SCAN+rVV10 relaxation in VASP, 6 runs (99 atoms): 1,016 to 18,327 s each on 16 vCPUs (AMD EPYC, Intel Xeon).", "r²SCAN response to a field in VASP, 4 runs (99 atoms): 2,262 to 4,006 s each on 16 vCPUs (AMD EPYC, Intel Xeon).", "r²SCAN+rVV10 force constants in VASP, 4 runs (99 atoms): 1,126 to 2,455 s each on 16 vCPUs (AMD EPYC, Intel Xeon).", "r²SCAN+rVV10 elastic constants in VASP, 5 runs (99 atoms): 1,776 to 4,546 s each on 16 vCPUs (AMD EPYC, Intel Xeon).", "HSE06 levels in VASP, 4 runs (99 atoms): 286 to 551 s each on 16 vCPUs (AMD EPYC, Intel Xeon).", "r²SCAN optical spectrum in VASP, 4 runs (99 atoms): 1,435 to 1,771 s each on 16 vCPUs (AMD EPYC).", "r²SCAN+rVV10 elastic constants in VASP, with no result: 2,282 s on 16 vCPUs (AMD EPYC)."]}